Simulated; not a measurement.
{"material": "In₂Se₃-tet on SnSb₂Te₄", "family": "stacked monolayers of unlike semiconductors", "design": {"first": "SnSb2Te4", "second": "In2Se3-tet"}, "what": "The band offsets of one monolayer on another. The barrier for an electron is the second sheet's conduction edge less the first's, and for a hole the first's valence edge less the second's. Where a sheet's two faces are of different elements, the one named last faces the other sheet. A polar sheet's free structure may be given either way up. No sheet's stability was tested. Structures are Cartesian, in Å.", "method": "The programs are VASP 6.6.1 (our patched build r9) and our DFT code, both without spin polarisation. Each free sheet is relaxed in r²SCAN+rVV10 in VASP, within its structure type, after a rough relaxation in PBEsol. Its band edges against the vacuum are from HSE06 in VASP, plus a shift by spin–orbit coupling. Its r²SCAN edges, which are given for comparison, are also VASP's, without the coupling. For SnSb₂Te₄, the spin–orbit shift is from r²SCAN in VASP. For In₂Se₃-tet, the spin–orbit shift is from r²SCAN in VASP. The rise in the vacuum level across In₂Se₃-tet is from HSE06 in VASP, without the coupling. A slightly strained common cell gives the spacing, the binding and the dipole that joining makes, which is added to the offsets. The stack is relaxed in r²SCAN+rVV10 in VASP, with no dipole correction, and then in our DFT code, with a dipole correction, to forces of 0.03 eV/Å. Its binding and dipole are from single points in r²SCAN+rVV10 in our DFT code, with a dipole correction and without spin–orbit coupling. The common cell stands for a twisted or incommensurate stack, on which the spacing and binding depend. The sheets' mixing of states and screening of each other are left out, as are excitons, and an alloy is one ordered cell. The check against measurements used only VASP, with spin–orbit shifts from r²SCAN, so the steps in our DFT code are untested against measurement.", "check_against_measurements": {"summary": "No barrier for electrons was scored against a measurement in this family. Five between dichalcogenides of Mo, W or Pt were missed by 0.07 eV on average (Baranowski 2017, Li 2021, Catanzaro 2023, Zhao 2024, Zhang 2025). The one that was found for another sheet, from MoS₂ into BN, is converted from two measurements for holes that disagree (Xing 2020, Huberich 2026), and the calculation is 1.3 eV under their mean. The barrier for holes failed its check, mostly through doubtful measurements that it missed by up to 2.8 eV, as from WSe₂ into SnS₂ (Zribi 2019). It was 0.4 to 0.5 eV too small into BN from three dichalcogenides (Ulstrup 2019, Sushko 2020, Magorrian 2022), and 0.4 too large from MoSe₂ into PbI₂ (Xiao 2020). From WS₂ into GaS it is 0.97 eV, against 0.58 for stoichiometric GaS and 0.92 for a sulphur-poor film (Lu 2021). The least change below is a guess from those misses. No binding energy was checked.", "properties": {"barrier for electrons": {"bar": "unchecked", "least_change_taken_as_resolved": "0.6 eV"}}, "failed": {"barrier for holes": "an error in a change of 1.12 eV, against a bar of 0.35 and 1.07 for predicting no change, mostly through three doubtful measurements among nine"}}, "caution": "Some of these results are doubtful; see the notes after them.", "first": {"name": "SnSb2Te4", "formula": "SnSb2Te4", "structure_type": "seven planes, like GeBi₂Te₄", "edges_against_the_facing_vacuum_eV": {"r2SCAN": {"valence": -5.018, "conduction": -4.162}, "HSE06": {"valence": -5.117, "conduction": -4.16}, "HSE06_with_spin_orbit_shift": {"valence": -5.003, "conduction": -4.419}}, "edges_in_this_cell's_zone": ["0.12 Å⁻¹ from Γ", "Γ"], "gap_eV": 0.585, "least_direct_gap_eV": 0.7, "vacuum_rise_from_far_to_facing_side_eV": 0.0, "before_relaxing": {"symbols": ["Sn", "Te", "Te", "Sb", "Sb", "Te", "Te"], "cell": [[4.36111, 0.0, 0.0], [-2.180555, 3.776832, 0.0], [0.0, 0.0, 25.060336]], "positions": [[0.0, 0.0, 12.530168], [0.0, 2.517888, 10.63714], [2.180555, 1.258944, 14.423196], [2.180555, 1.258944, 8.655442], [-0.0, 2.517888, 16.404894], [0.0, 0.0, 7.0], [0.0, 0.0, 18.060336]]}, "relaxed": {"symbols": ["Sn", "Te", "Te", "Sb", "Sb", "Te", "Te"], "cell": [[4.321106, 0.0, 0.0], [-2.160553, 3.742188, 0.0], [0.0, 0.0, 25.060537]], "positions": [[0.0, 0.0, 12.530268], [-0.0, 2.494792, 10.636823], [2.160553, 1.247396, 14.423714], [2.160553, 1.247396, 8.658553], [-0.0, 2.494792, 16.401983], [0.0, 0.0, 7.0], [0.0, 0.0, 18.060537]]}}, "second": {"name": "In2Se3-tet", "formula": "In2Se3", "structure_type": "the polar α form, whose octahedral In is nearer the other sheet for oct, and whose tetrahedral In for tet", "edges_against_the_facing_vacuum_eV": {"r2SCAN": {"valence": -5.31, "conduction": -4.104}, "HSE06": {"valence": -5.556, "conduction": -3.999}, "HSE06_with_spin_orbit_shift": {"valence": -5.501, "conduction": -3.997}}, "edges_in_this_cell's_zone": ["Γ", "Γ"], "gap_eV": 1.504, "least_direct_gap_eV": 1.504, "vacuum_rise_from_far_to_facing_side_eV": -1.433, "before_relaxing": {"symbols": ["Se", "In", "Se", "In", "Se"], "cell": [[4.0348, 0.0, 0.0], [-2.0174, 3.494239, 0.0], [0.0, 0.0, 20.217328]], "positions": [[0.0, 0.0, 7.0], [0.0, 2.329493, 8.199109], [0.0, 2.329493, 10.819109], [2.0174, 1.164746, 12.018218], [0.0, 0.0, 13.217328]]}, "relaxed": {"symbols": ["Se", "In", "Se", "In", "Se"], "cell": [[4.032916, 0.0, 0.0], [-2.016458, 3.492607, 0.0], [0.0, 0.0, 20.744168]], "positions": [[0.0, 0.0, 7.0], [-0.0, 2.328405, 8.237844], [-0.0, 2.328405, 10.748834], [2.016458, 1.164202, 12.42927], [0.0, 0.0, 13.744168]]}}, "alignment": "type I, with both carriers lowest in SnSb₂Te₄", "barriers_from_first_into_second_eV": {"electron": 0.432, "hole": 0.488}, "stack": {"principal_strains": [[0.0295, 0.0295], [-0.0271, -0.0271]], "spacing_A": 3.505, "rigid_binding_meV_per_A2": 13.14, "rise_of_second_sheet_by_the_dipole_eV": 0.01, "before_relaxing": {"symbols": ["Sn", "Te", "Te", "Sb", "Sb", "Te", "Te", "Sn", "Te", "Te", "Sb", "Sb", "Te", "Te", "Sn", "Te", "Te", "Sb", "Sb", "Te", "Te", "Sn", "Te", "Te", "Sb", "Sb", "Te", "Te", "Sn", "Te", "Te", "Sb", "Sb", "Te", "Te", "Sn", "Te", "Te", "Sb", "Sb", "Te", "Te", "Sn", "Te", "Te", "Sb", "Sb", "Te", "Te", "Se", "In", "Se", "In", "Se", "Se", "In", "Se", "In", "Se", "Se", "In", "Se", "In", "Se", "Se", "In", "Se", "In", "Se", "Se", "In", "Se", "In", "Se", "Se", "In", "Se", "In", "Se", "Se", "In", "Se", "In", "Se", "Se", "In", "Se", "In", "Se", "Se", "In", "Se", "In", "Se"], "cell": [[11.770374, 0.0, 0.0], [-5.885186, 10.193443, 0.0], [0.0, 0.0, 35.233705]], "positions": [[7.566669, 1.456206, 12.530268], [5.044446, 0.970804, 10.636823], [5.885187, 3.397814, 14.423714], [5.885187, 3.397814, 8.658553], [5.044446, 0.970804, 16.401983], [7.566669, 1.456206, 7.0], [7.566669, 1.456206, 18.060537], [6.725928, 5.824824, 12.530268], [4.203705, 5.339422, 10.636823], [5.044447, 7.766432, 14.423714], [5.044447, 7.766432, 8.658553], [4.203705, 5.339422, 16.401983], [6.725928, 5.824824, 7.0], [6.725928, 5.824824, 18.060537], [3.362964, 2.912412, 12.530268], [0.840741, 2.42701, 10.636823], [1.681482, 4.85402, 14.423714], [1.681482, 4.85402, 8.658553], [0.840741, 2.42701, 16.401983], [3.362964, 2.912412, 7.0], [3.362964, 2.912412, 18.060537], [0.0, 0.0, 12.530268], [3.362965, 9.708041, 10.636823], [10.088892, 1.941608, 14.423714], [10.088892, 1.941608, 8.658553], [3.362965, 9.708041, 16.401983], [0.0, 0.0, 7.0], [0.0, 0.0, 18.060537], [2.522224, 7.28103, 12.530268], [1e-06, 6.795628, 10.636823], [0.840742, 9.222638, 14.423714], [0.840742, 9.222638, 8.658553], [1e-06, 6.795628, 16.401983], [2.522224, 7.28103, 7.0], [2.522224, 7.28103, 18.060537], [-0.84074, 4.368618, 12.530268], [8.40741, 3.883216, 10.636823], [-2.522222, 6.310226, 14.423714], [-2.522222, 6.310226, 8.658553], [8.40741, 3.883216, 16.401983], [-0.84074, 4.368618, 7.0], [-0.84074, 4.368618, 18.060537], [-1.681481, 8.737236, 12.530268], [-4.203704, 8.251834, 10.636823], [2.522223, 0.485402, 14.423714], [2.522223, 0.485402, 8.658553], [-4.203704, 8.251834, 16.401983], [-1.681481, 8.737236, 7.0], [-1.681481, 8.737236, 18.060537], [-3.613457, 6.965628, 21.489537], [-1.651728, 5.833023, 22.727381], [-1.651728, 5.833023, 25.238371], [8.156916, 4.700419, 26.918807], [-3.613457, 6.965628, 28.233705], [0.310001, 6.965628, 21.489537], [2.27173, 5.833023, 22.727381], [2.27173, 5.833023, 25.238371], [0.31, 4.700419, 26.918807], [0.310001, 6.965628, 28.233705], [4.233459, 6.965628, 21.489537], [6.195188, 5.833023, 22.727381], [6.195188, 5.833023, 25.238371], [4.233458, 4.700419, 26.918807], [4.233459, 6.965628, 28.233705], [-1.651729, 3.567814, 21.489537], [0.310001, 2.435209, 22.727381], [0.310001, 2.435209, 25.238371], [10.118644, 1.302605, 26.918807], [-1.651729, 3.567814, 28.233705], [2.271729, 3.567814, 21.489537], [4.233458, 2.435209, 22.727381], [4.233458, 2.435209, 25.238371], [2.271729, 1.302605, 26.918807], [2.271729, 3.567814, 28.233705], [6.195187, 3.567814, 21.489537], [8.156916, 2.435209, 22.727381], [8.156916, 2.435209, 25.238371], [6.195187, 1.302605, 26.918807], [6.195187, 3.567814, 28.233705], [0.31, 0.17, 21.489537], [-3.613457, 9.230838, 22.727381], [-3.613457, 9.230838, 25.238371], [6.195187, 8.098233, 26.918807], [0.31, 0.17, 28.233705], [4.233458, 0.17, 21.489537], [0.310001, 9.230838, 22.727381], [0.310001, 9.230838, 25.238371], [-1.651728, 8.098233, 26.918807], [4.233458, 0.17, 28.233705], [8.156916, 0.17, 21.489537], [4.233459, 9.230838, 22.727381], [4.233459, 9.230838, 25.238371], [2.27173, 8.098233, 26.918807], [8.156916, 0.17, 28.233705]]}, "relaxed": {"symbols": ["Sn", "Te", "Te", "Sb", "Sb", "Te", "Te", "Sn", "Te", "Te", "Sb", "Sb", "Te", "Te", "Sn", "Te", "Te", "Sb", "Sb", "Te", "Te", "Sn", "Te", "Te", "Sb", "Sb", "Te", "Te", "Sn", "Te", "Te", "Sb", "Sb", "Te", "Te", "Sn", "Te", "Te", "Sb", "Sb", "Te", "Te", "Sn", "Te", "Te", "Sb", "Sb", "Te", "Te", "Se", "In", "Se", "In", "Se", "Se", "In", "Se", "In", "Se", "Se", "In", "Se", "In", "Se", "Se", "In", "Se", "In", "Se", "Se", "In", "Se", "In", "Se", "Se", "In", "Se", "In", "Se", "Se", "In", "Se", "In", "Se", "Se", "In", "Se", "In", "Se", "Se", "In", "Se", "In", "Se"], "cell": [[11.770374, 0.0, 0.0], [-5.885186, 10.193443, 0.0], [0.0, 0.0, 35.324041]], "positions": [[7.553302, 1.448515, 12.478513], [5.041384, 0.973613, 10.631415], [5.880785, 3.401447, 14.340074], [5.873218, 3.401543, 8.708448], [5.035472, 0.977428, 16.260601], [7.561637, 1.455933, 7.101546], [7.553089, 1.480703, 17.859381], [6.723265, 5.827657, 12.477963], [4.193544, 5.333592, 10.629677], [5.025665, 7.760395, 14.331452], [5.037574, 7.762502, 8.700567], [4.201828, 5.338675, 16.266894], [6.714376, 5.828175, 7.101284], [6.699363, 5.826288, 17.875813], [3.347189, 2.913393, 12.476756], [0.832713, 2.425545, 10.640975], [1.676123, 4.846077, 14.317106], [1.6777, 4.859606, 8.699237], [0.834852, 2.433713, 16.235333], [3.352593, 2.911438, 7.102247], [3.381919, 2.885012, 17.85654], [-5.894299, 10.194589, 12.472801], [3.353912, 9.708931, 10.636893], [10.079706, 1.951037, 14.331766], [10.074479, 1.943826, 8.694407], [3.34677, 9.707212, 16.244404], [-0.009566, 0.001387, 7.103694], [5.851843, 10.185197, 17.817323], [2.506043, 7.288431, 12.482485], [-0.011165, 6.795196, 10.630655], [0.833473, 9.225705, 14.297379], [0.828252, 9.225735, 8.697735], [-0.007571, 6.797876, 16.263381], [2.510554, 7.278306, 7.100835], [2.490159, 7.286204, 17.867198], [-0.845493, 4.373434, 12.478683], [8.396704, 3.890937, 10.631973], [-2.540219, 6.315745, 14.31344], [-2.53366, 6.305084, 8.700899], [8.385953, 3.886194, 16.259905], [-0.853943, 4.369807, 7.102021], [-0.821367, 4.400589, 17.84786], [-1.687425, 8.732913, 12.485036], [-4.220271, 8.253206, 10.634802], [2.514598, 0.482473, 14.325955], [2.514895, 0.485872, 8.695306], [-4.213932, 8.23941, 16.25072], [-1.690369, 8.741682, 7.100657], [-1.688854, 8.713573, 17.864788], [-3.586425, 6.985125, 21.341535], [-1.639389, 5.828509, 22.645389], [-1.637874, 5.828833, 25.150474], [8.162748, 4.700044, 26.856727], [-3.596659, 6.956426, 28.233614], [0.310536, 6.963997, 21.320799], [2.281882, 5.862311, 22.64491], [2.277783, 5.837106, 25.149496], [0.317558, 4.697732, 26.887594], [0.318718, 6.968678, 28.228651], [4.264393, 6.971656, 21.343584], [6.225841, 5.825843, 22.635055], [6.21215, 5.835738, 25.140561], [4.246901, 4.695753, 26.85014], [4.242079, 6.948844, 28.232205], [-1.661606, 3.537169, 21.387242], [0.307179, 2.453115, 22.720585], [0.315735, 2.431693, 25.217522], [10.129708, 1.300826, 26.925719], [-1.65542, 3.581193, 28.249076], [2.242176, 3.582652, 21.377539], [4.232102, 2.461187, 22.652075], [4.235395, 2.433569, 25.156019], [2.28643, 1.303562, 26.912269], [2.291737, 3.581551, 28.243646], [6.201679, 3.559909, 21.324483], [8.135283, 2.410511, 22.664967], [8.17041, 2.42163, 25.167346], [6.209325, 1.304785, 26.860255], [6.204263, 3.56895, 28.222281], [0.337636, 0.184355, 21.437429], [-3.570328, 9.230885, 22.685449], [-3.599037, 9.233644, 25.186128], [6.20632, 8.09223, 26.892672], [0.32709, 0.159346, 28.266782], [4.243161, 0.196466, 21.350271], [0.313006, 9.224165, 22.639334], [0.31977, 9.226273, 25.14464], [-1.642581, 8.098142, 26.865912], [4.261181, 0.1669, 28.237425], [8.189543, 0.139178, 21.366026], [4.255545, 9.212387, 22.693381], [4.250906, 9.231579, 25.193157], [2.285742, 8.090899, 26.867961], [8.153325, 0.15775, 28.240551]]}}, "notes_on_the_results": {"warnings": ["One barrier is too near zero for this method to settle the type of alignment."]}, "run_times": ["relaxation in r²SCAN+rVV10, in our DFT code (94 atoms): 99 s on 16 vCPUs (AMD EPYC).", "single point in r²SCAN+rVV10, in our DFT code, 3 runs (45 to 94 atoms): 39 to 60 s each on 16 vCPUs (AMD EPYC, Intel Xeon)."]}